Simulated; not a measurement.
{"step": "Zr(CH3O)(CH3)* → Zr(CH3)* + CH3O*", "face": "ZrSi₂(021)", "about": "Part of a network of reactions for the thermal atomic layer deposition of ZrSi2 on itself. The slab was cut from the crystal at rev-vdW-DF2's lattice (a = 3.698, b = 14.789, c = 3.674 Å), and is 8.9 Å thick, with its lowest 56% of atoms held and Si outermost. In rev-vdW-DF2 it had the lowest surface energy, by only 2.8%, of 36 endings of 9 low-index faces that aren't polar, each in its smallest cell, at chemical potentials midway between those of the film's equilibria with its two neighbouring solids. In rev-vdW-DF2's tests of this slab with Cl, CO and an adatom, a finer k-mesh than the energies' moved an energy of adsorption by up to 0.02 eV (1.3%), a wider cell (where the site was the same) by 0.03 eV (2.3%), and more held layers by 0.10 eV (7.1%), where the percentages are of those energies' mean size. By rev-vdW-DF2's static energies this ending would take up more Si even at the film's Si-poor limit, so a lone fragment here binds to a face that would probably be partly covered.", "method": "Plane-wave PAW DFT in our DFT code. rev-vdW-DF2 made the structures and vibrations, from starts that learned potentials proposed, and r²SCAN+rVV10, optB88-vdW and RPBE are single points on those structures. optB88-vdW is close kin to rev-vdW-DF2, so their agreement shows little, and RPBE has no dispersion, so it binds large fragments too weakly. A star marks what is adsorbed. Each fragment is alone in its cell on a clean face, where a film that grows is crowded and rough. Energies are electronic, with no zero-point energy unless they say so. The slab is Zr18Si36, with its lowest 30 atoms held, in a cell of 0.92 nm² by 25 Å, with a dipole correction. Its k-mesh is 2×2 shifted for structures and 3×3 for energies, which are extrapolated from a Gaussian smearing of 0.2 eV. Each energy had a search for lower electronic states. rev-vdW-DF2's also tested for a magnet, and the other methods have spin only where it found one. Wavenumbers are with the slab held still, so by the reduced mass the stretch of a bond to one of its atoms is too low, by up to about half where that atom is much the lighter. Reactants and products are each at their lowest found, and apart, from runs that aren't among those timed here. Atoms count as bonded within 1.22 times the sum of their covalent radii plus 0.1 Å, and hollows of different stacking aren't told apart.", "search": "The learned potential PET-MAD began 18 scans and 40 guesses with the bonds half made, and refined the lowest, which it also tried at 24 other places. Another learned potential climbed from 32 copies of the lowest tops. DFT tried 3 of the lowest paths, and a lower one may exist. Moves between sites and conformers are taken to be faster than the step. One calculator jumped between all these structures, which is the likely cause of any warning on its trajectory's energy.", "known_errors": ["Against 15 barriers of small molecules on Ru, Rh, Ir and NiAl, derived from measurements (three are those of functionals that match molecular beams, one of them RPBE), the mean absolute error was 0.41 eV (46% of the mean size) in rev-vdW-DF2, 0.50 (55%) in r²SCAN+rVV10, 0.35 (39%) in optB88-vdW and 0.16 (18%) in RPBE. On average rev-vdW-DF2 put the 7 from the gas 0.56 eV (77%) too low, the 5 splittings on the surface 0.29 eV (31%) too low and the 3 recombinations 0.28 eV (22%) too high. In rev-vdW-DF2, 29 differences between them of over 0.2 eV (0.87 on average) were 58% off, and 86% had the right sign. So rev-vdW-DF2 missed our pass mark (0.2 eV and 25%, with differences under 50% off and 85% right in sign). RPBE met it. Trends between faces are barely tested. No measured case had a halogen, a precursor or a large ligand, or was on Mo or a silicide.", "In all 26 whole reactions that were checked against tabulated enthalpies (of metal halides, carbonyls and RuO₄), all four methods put the way from the gaseous precursor to the film too far uphill, by a mean 1.6 to 1.9 eV a molecule (47% to 57% of the mean size). Their spread doesn't show this error, and how it's shared among the steps is unknown.", "A random 162 steps were searched again on PET-MAD alone, about three times as hard and from another seed. In rev-vdW-DF2 its top was over 0.1 eV lower (about 14% of a typical barrier) in 24, and that much higher in 11. Only 10 of the lower ones were converged saddles that lead to the products, and those were at most 0.5 eV lower.", "As a test of the program alone, VASP made r²SCAN+rVV10 single points on the same structures for 1099 steps of smaller fragments without spin. Its barriers differed from our DFT code's by a mean 0.004 eV (0.6% of their mean size), and by at most 0.03."], "outcome": "The top is a saddle that was converged on DFT's forces, with a negative curvature along its mode. DFT relaxations from its two sides gave the structures before and after it. Those could stop at 0.05 eV/Å, so either may be a shelf and no true minimum.", "top_above_the_reactants_eV": {"rev-vdW-DF2": 0.98, "r²SCAN+rVV10": 0.97, "optB88-vdW": 0.93, "RPBE": 0.78, "range": "0.20 eV, 22% of their mean size (0.05 eV without RPBE)"}, "reaction_energy_eV": {"rev-vdW-DF2": 0.15, "r²SCAN+rVV10": 0.07, "optB88-vdW": 0.12, "RPBE": 0.17, "range": "0.10 eV, 78% of their mean size (0.08 eV without RPBE)", "signs": "agree"}, "rates": {"about": "By transition-state theory, at kT/h over the highest in free energy of the top and the two sides, with no tunnelling, diffusion or count of equivalent paths. Where two fragments meet, a constant is per site, and is to be multiplied by both coverages. The adsorbate's atoms vibrate harmonically on a rigid slab, with imaginary modes and those under 50 cm⁻¹ raised to that, which understates the entropy of what is loosely bound.", "°C": [200, 300, 400], "forward": {"rev-vdW-DF2_zero_point_change_to_the_top_eV": -0.03, "rev-vdW-DF2_prefactor_over_the_top_at_300_°C_per_s": "7.3e+12", "log10_rate_constant_per_s": {"rev-vdW-DF2": [2.7, 4.5, 5.8], "r²SCAN+rVV10": [2.8, 4.6, 5.9], "optB88-vdW": [3.3, 5.0, 6.2], "RPBE": [4.9, 6.3, 7.3], "range": [2.2, 1.8, 1.5], "range_without_RPBE": [0.6, 0.5, 0.4]}}, "backward": {"rev-vdW-DF2_zero_point_change_to_the_top_eV": -0.01, "rev-vdW-DF2_prefactor_over_the_top_at_300_°C_per_s": "2.7e+12", "log10_rate_constant_per_s": {"rev-vdW-DF2": [3.7, 5.2, 6.3], "r²SCAN+rVV10": [3.0, 4.6, 5.8], "optB88-vdW": [4.0, 5.5, 6.5], "RPBE": [6.0, 7.2, 8.0], "range": [3.0, 2.6, 2.2], "range_without_RPBE": [1.0, 0.9, 0.7]}}}, "in_rev-vdW-DF2": {"apart": {"Zr(CH3O)(CH3)*": "Zr to 3 Si and 3 Zr; C to 1 Zr", "Zr(CH3)*": "Zr to 4 Si and 2 Zr", "CH3O*": "O to 1 Si and 1 Zr"}, "along_the_path": {"before": {"eV_against_the_top_on_the_structures_mesh": -0.23, "parting_Zr1–O10_Å": 2.25, "bonded": "Zr to 4 Si and 2 Zr; O to 1 Si"}, "top": {"eV_against_the_top_on_the_structures_mesh": 0.0, "parting_Zr1–O10_Å": 3.12, "bonded": "Zr to 4 Si and 2 Zr; O to 1 Si"}, "after": {"eV_against_the_top_on_the_structures_mesh": -0.06, "parting_Zr1–O10_Å": 3.81, "bonded": "Zr to 4 Si and 2 Zr; O to 1 Si"}}, "at_the_top": {"bonds_to_the_slab_Å": {"Zr1–Si(s)": [2.67, 2.67, 2.95, 3.01], "Zr1–Zr(s)": [3.16, 3.16], "O10–Si(s)": [1.69]}, "own_bonds_Å": {"Zr1–C2": 2.23, "C6–O10": 1.43}, "bader_charge_e": 0.16, "bader_charges_e": {"Zr1": 1.49, "C2": -0.52, "C6": 0.48, "O10": -1.34}, "work_function_eV": {"clean": 4.95, "with_it": 4.64}, "d_band_centre_of_the_bonded_atoms_when_clean_eV": 1.3, "largest_move_of_a_slab_atom_Å": 0.33, "wavenumbers_cm-1": "56i 60 69 79 91 113 123 136 145 163 231 341 365 466 507 1013 1083 1128 1144 1355 1359 1416 1435 1438 2887 2898 2961 2967 2971 3018", "structure_Å": "Zr1 0.00 0.00 0.92; C2 0.18 0.01 3.14; H3 1.05 -0.58 3.46; H4 0.30 1.04 3.52; H5 -0.73 -0.43 3.60; C6 -2.61 2.71 2.74; H7 -1.82 3.45 2.51; H8 -2.50 2.35 3.77; H9 -3.60 3.19 2.63; O10 -2.52 1.58 1.87; Si(s) 0.44 -0.30 -1.98; Zr(s) -2.25 -0.80 -1.16; Zr(s) -0.11 2.38 -1.16; Si(s) 0.04 -2.34 -0.37; Si(s) 2.18 0.84 -0.38; Si(s) -2.44 1.60 0.17"}}, "run_times": ["a search for a fragment's poses with the learned potential PET-MAD (64 atoms): 374 s on 16 vCPUs (AMD EPYC).", "a search for a step's saddles with the learned potential PET-MAD (64 atoms): 1,347 s on 16 vCPUs (Intel Xeon).", "rev-vdW-DF2 search for a saddle and its ends in our DFT code, with the learned potential PET-MAD choosing the steps, 2 runs (64 atoms): 290 to 385 s each on 16 vCPUs (AMD EPYC).", "rev-vdW-DF2 relaxation of a slab in our DFT code (54 atoms): 18 s on 16 vCPUs (AMD EPYC).", "rev-vdW-DF2 single point on a slab in our DFT code, with a search for lower electronic states, 3 runs (54 to 64 atoms): 11 to 257 s each on 16 vCPUs (AMD EPYC, Intel Xeon).", "r²SCAN+rVV10 single point on a slab in our DFT code, with a search for lower electronic states, 2 runs (54 to 64 atoms): 63 to 105 s each on 16 vCPUs (AMD EPYC, Intel Xeon).", "optB88-vdW single point on a slab in our DFT code, with a search for lower electronic states, 2 runs (54 to 64 atoms): 35 to 50 s each on 16 vCPUs (Intel Xeon).", "RPBE single point on a slab in our DFT code, with a search for lower electronic states, 2 runs (54 to 64 atoms): 16 to 18 s each on 16 vCPUs (AMD EPYC).", "searches for saddles and their ends with a learned potential, and not DFT (64 atoms): 28 s on one shared H100.", "rev-vdW-DF2 force constants of an adsorbate by finite differences in our DFT code, 2 runs (64 atoms): 201 to 241 s each on 16 vCPUs (AMD EPYC)."]}